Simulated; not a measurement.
{"series": "Ru in place of Ni at the grain boundaries of NiSi2 (fluorite)", "what_changes": "the boundary", "about": "These values are gathered from the members' own records, and the series may have further members that aren't given here. A pair of members is compared in the methods that have both. The methods disagree on it if two put it in opposite orders, each by more than any stated margin, and it's otherwise too close to tell if one is within that margin. Signs are counted likewise. A percentage is null where the mean size is within the margin. Agreement between methods doesn't show that they're right.", "quantities": [{"quantity": "segregation energy, in eV: the guest's lowest form at the boundary less its lowest in the bulk, so negative where it's bound", "methods_and_checks": ["r²SCAN relaxations, from a learned potential's search, with the other methods as single points on those structures, scaled to their own lattices. They're at 0 K, with one guest in a small periodic cell. A guest is kept to its named sort of site, in the bulk too, though it may prefer another. In our tests on 6 cases in conducting compounds, twice the area moved the lowest segregation energy by 0.03 eV on average (3% of the mean size, and at most 0.05 eV), and the change in the work of separation by 0.02 eV on average (2% of the mean size, and at most 0.03 eV). Harder searches on other potentials found a form over 0.05 eV lower, in the bulk or at the boundary, in 1 of 20 random cases, and on the faces in 1 of 20. The wider cells were of NiAl, RuAl and TiN, the searches were in those, ZrN and TaN, and neither had a silicide or an antisite. Too few measurements could be compared to pass or fail our segregation energies in conducting compounds. Against the only one, a loosely measured free energy in NiAl, r²SCAN bound the guest too strongly, by 438% of the measured size."], "members": [{"member": "Σ11 (113)[1-10] symmetric tilt boundary", "r²SCAN": -0.1, "PBEsol": -0.17, "RPBE": -0.17}, {"member": "Σ5 (310)[001] symmetric tilt boundary", "r²SCAN": 0.04, "PBEsol": 0.05, "RPBE": 0.05}, {"member": "Σ5 (210)[001] symmetric tilt boundary", "r²SCAN": -0.33, "PBEsol": -0.3, "RPBE": -0.24}], "agreement": {"margin": 0.05, "all methods": {"on_each_member's_sign": {"agree": 2, "disagree": 0, "too_close_to_tell": 1}, "on_each_pair's_order": {"agree": 3, "disagree": 0}}, "PBEsol against r²SCAN": {"on_each_member's_sign": {"agree": 2, "disagree": 0, "too_close_to_tell": 1}, "on_each_pair's_order": {"agree": 3, "disagree": 0}, "mean_difference": -0.01, "mean_absolute_difference_as_percent_of_the_mean_size": 23.4, "mean_absolute_difference_in_changes_between_members_as_percent_of_their_mean_size": 27.0}, "RPBE against r²SCAN": {"on_each_member's_sign": {"agree": 2, "disagree": 0, "too_close_to_tell": 1}, "on_each_pair's_order": {"agree": 3, "disagree": 0}, "mean_difference": 0.01, "mean_absolute_difference_as_percent_of_the_mean_size": 36.2, "mean_absolute_difference_in_changes_between_members_as_percent_of_their_mean_size": 43.2}}}, {"quantity": "change in the ideal work of separation, in eV for each guest, when the boundary is parted into two free faces, with the guest in its lowest form on or just under either face", "methods_and_checks": ["r²SCAN relaxations, from a learned potential's search, with the other methods as single points on those structures, scaled to their own lattices. They're at 0 K, with one guest in a small periodic cell. A guest is kept to its named sort of site, in the bulk too, though it may prefer another. In our tests on 6 cases in conducting compounds, twice the area moved the lowest segregation energy by 0.03 eV on average (3% of the mean size, and at most 0.05 eV), and the change in the work of separation by 0.02 eV on average (2% of the mean size, and at most 0.03 eV). Harder searches on other potentials found a form over 0.05 eV lower, in the bulk or at the boundary, in 1 of 20 random cases, and on the faces in 1 of 20. The wider cells were of NiAl, RuAl and TiN, the searches were in those, ZrN and TaN, and neither had a silicide or an antisite. Too few measurements could be compared to pass or fail our changes to cohesion in conducting compounds. r²SCAN had the right sign for 0 of 2 guests that mechanical tests find to strengthen NiAl's boundaries, or for 2 of 2 with the guest left where the cut finds it. No other compound was checked."], "members": [{"member": "Σ11 (113)[1-10] symmetric tilt boundary", "r²SCAN": 0.84, "PBEsol": 0.89, "RPBE": 0.81}, {"member": "Σ5 (310)[001] symmetric tilt boundary", "note": "So its faces are metastable, and the value of a guest that disturbs them is unsure by up to about 0.9 eV. ", "r²SCAN": 0.29, "PBEsol": 0.23, "RPBE": 0.23}, {"member": "Σ5 (210)[001] symmetric tilt boundary", "r²SCAN": 0.76, "PBEsol": 0.62, "RPBE": 0.55}], "agreement": {"margin": 0.05, "all methods": {"on_each_member's_sign": {"agree": 3, "disagree": 0}, "on_each_pair's_order": {"agree": 3, "disagree": 0}}, "PBEsol against r²SCAN": {"on_each_member's_sign": {"agree": 3, "disagree": 0}, "on_each_pair's_order": {"agree": 3, "disagree": 0}, "mean_difference": -0.05, "mean_absolute_difference_as_percent_of_the_mean_size": 13.2, "mean_absolute_difference_in_changes_between_members_as_percent_of_their_mean_size": 34.5}, "RPBE against r²SCAN": {"on_each_member's_sign": {"agree": 3, "disagree": 0}, "on_each_pair's_order": {"agree": 3, "disagree": 0}, "mean_difference": -0.1, "mean_absolute_difference_as_percent_of_the_mean_size": 15.9, "mean_absolute_difference_in_changes_between_members_as_percent_of_their_mean_size": 32.7}}}]}